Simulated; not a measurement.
{"molecule": "TiCl3(SMe)", "what": "The cross section and rate for the ionisation of trichloro(methanethiolato)titanium by electrons, with its polarisability, in the gas", "formula": "CH3Cl3STi", "ligands": {"SMe": "methanethiolato"}, "about": "Each species is calculated as one molecule in vacuum, in its lowest form found. Molecules are chosen to fill series, and some have never been made.", "series": ["The ions of MCl3(SMe), in the gas", "The ions of Ti(SMe)X3, in the gas", "The ions of TiCl3X, in the gas", "The ions of TiCl₄₋ₙ(SMe)ₙ, in the gas"], "method": {"structure": "The lowest form found of the neutral, a singlet, from starts that the learned potential OrbMol-v2 proposed. It was relaxed in ωB97X-D3(BJ), in PySCF.", "cross_section": "The binary-encounter-Bethe (BEB) model of Kim and Rudd (Phys. Rev. A 50, 3954), a formula with no fitted constant, on the binding and kinetic energies of Hartree–Fock orbitals from PySCF 2.15.1. Those are in def2-TZVP. The level with the largest share (95%) of the orbital that ωB97X-D3(BJ)'s ion lacks is moved to ωB97M-V's vertical ionisation energy, as is any that lies above that, and the others keep Hartree–Fock's energies, which are often too deep. The rates depend strongly on those levels, so they're rougher than the peak. It's the total over all the ions that a collision gives, but leaves out excitation followed by autoionisation. Orbitals of like energies are listed together. Atoms beyond Ne have that basis uncontracted, and SBKJC core potentials, after Huo and Kim (Chem. Phys. Lett. 319, 576). Ionisation from those cores is left out.", "on_G₀W₀'s_levels": "The same sum, on ωB97X-D3(BJ)'s orbitals in that basis, with their binding energies from PySCF's G₀W₀ (density-fitted, by analytic continuation), and with no level moved. Each estimates a band of the photoelectron spectrum, without spin–orbit coupling, though beyond about 20 eV a real band often breaks up into satellites. Levels that DFT puts deeper than 40 eV only keep DFT's energies, and are marked so. A level's make-up is Löwdin's, in the free atoms' orbitals.", "dipole_and_polarisability": "ωB97M-V without its VV10 term, in PySCF, with all electrons in x2c-TZVPPall and diffuse functions. The polarisability is the electronic part alone, from the dipole in small static fields."}, "checks_against_measurements": ["On 1 measured peak cross section of a transition metal's compound, BEB on Hartree–Fock's levels is off by 0.30 Å² (2.0%), but that is too few to judge. BEB on G₀W₀'s levels is off by 9.7%.", "The rates, and the cross sections away from the peak, aren't checked.", "On 23 measured first photoelectron bands of transition metals' compounds (mostly closed shells), G₀W₀ is off by a mean of 0.25 eV (2.6%) and at most 0.7 eV, which passes the limit of 5% that was set beforehand. Their deeper levels aren't checked.", "On 16 measured polarisabilities (of hydrides, halides, three metallocenes and OsO4), ωB97M-V is off by a mean of 0.31 Å³ (3.6%), which passes the limit of 6% that was set beforehand, as do its trends. It had no case like this one, so this counts as unchecked."], "vertical_ionisation_energy_eV": {"ωB97M-V": 9.73, "PBE0-D3(BJ)": 9.61, "r²SCAN-D4": 9.53, "B2GP-PLYP-D3(BJ)": 9.71, "CCSD(T)": 9.81}, "Hartree–Fock_orbitals_[binding_eV,kinetic_eV,electrons]": [[10.6, 22.6, 2, "moved to the ionisation energy"], [12.0, 30.7, 2], [12.6, 24.1, 2], [13.1, 24.1, 4], [13.8, 23.7, 6], [14.4, 26.3, 2], [14.6, 32.2, 4], [15.0, 26.1, 2], [17.0, 25.0, 4], [23.7, 24.1, 2], [28.7, 24.6, 2], [29.7, 16.1, 6], [54.5, 66.4, 6], [85.0, 37.7, 2], [307.1, 436.0, 2]], "BEB_cross_section_Å²": {"10 eV": 0.0444, "12 eV": 0.395, "15 eV": 1.98, "20 eV": 6.37, "30 eV": 12.2, "50 eV": 16.9, "70 eV": 17.8, "100 eV": 17.2, "200 eV": 13.5, "500 eV": 7.84, "1000 eV": 4.73}, "its_peak": {"eV": 72, "Å²": 17.8}, "BEB_rate_coefficient_for_Maxwellian_electrons_m³_per_s": {"kT = 2 eV": {"value": 3.2e-16, "with_the_methods'_highest_and_lowest_ionisation_energies": [3.1e-16, 3.4e-16]}, "kT = 3 eV": {"value": 3e-15, "with_the_methods'_highest_and_lowest_ionisation_energies": [2.9e-15, 3.1e-15]}, "kT = 5 eV": {"value": 2.2e-14, "with_the_methods'_highest_and_lowest_ionisation_energies": [2.2e-14, 2.2e-14]}, "kT = 10 eV": {"value": 1.2e-13, "with_the_methods'_highest_and_lowest_ionisation_energies": [1.2e-13, 1.2e-13]}}, "on_G₀W₀'s_levels": {"G₀W₀_levels_[binding_eV,kinetic_eV,electrons,make-up]": [[10.0, 24.6, 2, "71% S 3p"], [11.1, 32.8, 2, "66% S 3p"], [11.7, 24.5, 2, "99% Cl 3p"], [12.1, 24.7, 4, "86% Cl 3p"], [12.7, 25.4, 6, "84% Cl 3p"], [13.2, 34.7, 4, "78% Cl 3p"], [13.5, 30.9, 2, "48% Cl 3p"], [13.7, 25.2, 2, "47% Cl 3p, 21% S 3p"], [15.7, 25.2, 4, "55% C 2p, 30% H 1s"], [20.6, 25.3, 2, "41% S 3s"], [24.7, 24.3, 2, "32% C 2s, 31% S 3s"], [24.8, 16.4, 6, "88% Cl 3s"], [46.6, 65.2, 6, "98% Ti 3p", "DFT's"], [71.9, 37.1, 2, "98% Ti 3s", "DFT's"], [281.0, 435.5, 2, "99% C 1s", "DFT's"]], "BEB_cross_section_Å²": {"10 eV": 0.00531, "12 eV": 0.449, "15 eV": 3.1, "20 eV": 8.1, "30 eV": 14.7, "50 eV": 19.6, "70 eV": 20.4, "100 eV": 19.6, "200 eV": 15.2, "500 eV": 8.74, "1000 eV": 5.25}, "its_peak": {"eV": 69, "Å²": 20.4}, "BEB_rate_coefficient_for_Maxwellian_electrons_m³_per_s": {"kT = 2 eV": 4.3e-16, "kT = 3 eV": 4e-15, "kT = 5 eV": 2.8e-14, "kT = 10 eV": 1.5e-13}, "agreement": "Its first level, at 9.96 eV, is 2% above ωB97M-V's vertical ionisation energy. Its peak is 15% above that on Hartree–Fock's levels, and its rate at kT = 3 eV is 34% above theirs."}, "in_ωB97M-V": {"dipole_moment_D": 2.16, "mean_polarisability_Å³": 17.0}, "atoms_in_ωB97X-D3(BJ)_Å": "Ti 0.000 0.000 0.000; Cl -0.160 -1.188 -1.822; Cl -1.780 1.233 0.225; Cl 0.416 -1.213 1.738; C 1.047 2.326 -1.558; S 1.734 1.362 -0.170; H 0.416 1.715 -2.204; H 1.890 2.690 -2.145; H 0.472 3.162 -1.165", "run_times": ["ωB97X-D3(BJ) relaxations of a neutral species, with its vibrations, and its single points in four functionals and with spin–orbit coupling, and its ions at that structure, its Hartree–Fock orbitals and its dipole in small fields, in PySCF (9 atoms): 506 s on 8 vCPUs (AMD EPYC).", "ωB97X-D3(BJ) single points of a neutral and its cation, with the neutral's Hartree–Fock orbitals and G0W0 levels, in PySCF (9 atoms): 156 s on 4 vCPUs (Intel Xeon)."]}